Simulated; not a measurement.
{"formula": "MgFe2P2", "space_group": "I4/mmm", "property": "band gap", "method": {"name": "HSE06, without phonons or spin–orbit coupling", "program": "dft", "known_error": "In our tests HSE06 closed several narrow gaps, of up to 0.3 eV, and an optical one of 0.75 eV. A zero can also be false where the real crystal has a lower symmetry."}, "notes": ["The run keeps the crystal's symmetry, so it could miss a gap that needs orbitals or charges to order.", "The remaining notes are on the crystal's structure and ground state.", "r²SCAN puts the magnetic metals Cr, Fe and Co too low in energy beside many of their compounds, so one that has been made can seem unstable, most of all where that element is among its competing phases.", "In square sheets of Fe in tetrahedra, r²SCAN gives moments that are too large, and often a gap. Real crystals with such sheets are mostly metals, with smaller moments or, as in FeSe and LiFeAs, no magnetic order.", "r²SCAN can give a metal moments that are too large, or that the real one lacks, and can choose the wrong order."], "caution": "Some of these results are doubtful; see the notes after them.", "structure": {"cell": {"a": 3.775, "c": 9.051}, "sites": [["Mg", "2a", 0, 0, 0], ["Fe", "4d", 0, 0.5, 0.25], ["P", "4e", 0, 0, 0.3754]], "relaxed_in": "r²SCAN", "starting_structure": "a calculated one from the Alexandria database"}, "values": {"band_gap_eV": 0.0}, "ground_state": {"method": "r²SCAN", "program": "dft", "energy_above_hull_meV_per_atom": 76, "band_gap_eV": 0.0, "magnetic_order": "antiferromagnetic"}, "notes_on_the_results": {"notes": ["The moments change markedly in HSE06: one on Fe is 2.06 μB, against 1.04 μB in r²SCAN.", "The remaining notes are on the crystal's structure and ground state.", "In its magnetic order, a distortion strains the crystal by up to 1.3%, which is averaged out in the structure that is given."]}, "run_times": {"this_property": ["HSE06 single point with band energies (10 atoms, 5×5×5 k-mesh, bands at 16 k-points, spin-polarised): 56 s on 16 vCPUs (AMD EPYC).", "HSE06 single point (10 atoms, 5×5×5 k-mesh, spin-polarised): 26 s on 16 vCPUs (AMD EPYC).", "Together these used 22 vCPU-minutes."]}}